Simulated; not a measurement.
{"formula": "CaCu6Ga2", "space_group": "P4/mmm", "property": "optical response and colour of a metal", "method": {"name": "r²SCAN", "program": "dft", "known_error": "In our tests on 21 metals, its reflectance near 633 nm missed the measured one by 4 percentage points in the median, but by 19 to 28 in copper, TiN and AuAl₂, and in an earlier test by 38 in VN."}, "notes": ["The spectrum is that of independent particles, without local fields or spin–orbit coupling. The free electrons' damping isn't calculated, but taken as 0.1 eV. The transitions between bands are smeared by 0.1 eV, and their lifetimes, which would smooth peaks and dips, are left out.", "A reflectance is a flat surface's at normal incidence, and the colour is that of its mirror reflection in daylight. They and ε are means over polarisations. The film is free-standing and has that mean ε, and the sunlight is AM1.5G. The sphere is far smaller than the wavelength, and a value for a range is a mean over photon energy.", "r²SCAN puts the filled d bands of Cu too high, so any transitions from them begin too low, in a true metal by some tenths of an eV.", "The lowest plasmon is taken as the first energy at which ε₁ rises through zero with an ε₂ under 2, or under 5 if that zero is sharp. The strongest peak of energy loss can lie far higher. Over 8 eV ε₁ often grazes zero, so the plasmon can be many eV wide, and another zero could have counted. Its energy hasn't been tested against measurement."], "structure": {"cell": {"a": 4.09, "c": 7.961}, "sites": [["Ca", "1a", 0, 0, 0], ["Cu", "1b", 0, 0, 0.5], ["Cu", "1d", 0.5, 0.5, 0.5], ["Cu", "4i", 0, 0.5, 0.325], ["Ga", "2h", 0.5, 0.5, 0.1598]], "relaxed_in": "r²SCAN", "starting_structure": "a calculated one from the Alexandria database"}, "values": {"unscreened_plasma_energy_of_free_electrons_eV": 6.26, "least_unscreened_plasma_energy_over_polarisations_eV": 5.45, "polarisation_of_plasmon_and_onset": "across c", "lowest_plasmon_eV": 12.86, "interband_onset_eV": null, "reflectance_percent": {"450 nm": 61, "550 nm": 70, "633 nm": 73, "650 nm": 74}, "permittivity_at_633_nm": {"ε1": -13, "ε2": 11}, "interband_ε2": {"0.5 eV": 112, "0.75 eV": 64, "1 eV": 29, "1.25 eV": 21, "1.5 eV": 15, "2 eV": 11, "3 eV": 5.8, "5 eV": 5.6}, "plasmonic_quality_−ε1/ε2_at_633_nm": 1.2, "colour_CIELAB": {"L*": 87, "a*": -1, "b*": 7, "C*": 7}, "sunlight_absorbed_by_an_opaque_piece_percent": 24, "daylight_through_a_10_nm_film_percent": 34, "width_of_hyperbolic_range_eV": 0.0, "absorption_of_a_small_sphere_in_water_um2_per_um3": {"400 to 700 nm": 26, "700 to 1350 nm": 3.1}, "mean_interband_ε2_from_800_to_2500_nm": 42}, "ground_state": {"method": "r²SCAN", "program": "dft", "energy_above_hull_meV_per_atom": 41, "magnetic_order": "none"}, "notes_on_the_results": {"notes": ["The free electrons' plasma energy is 6.26 eV (6.6 across c and 5.5 along c). The plasmon is given for light polarised across c, where the crystal conducts best. That polarisation's ε₁ first rises through zero at 4.27 eV, but with an ε₂ of 4.5 that is too damped to count as a plasmon. With such a loss a zero counts only if its width is under a fifth of its energy, and this one's width is 2.19 eV. The lowest zero that is sharp, or has little loss, is the plasmon at 12.86 eV.", "Up to 8 eV, the mean ε₂ of the transitions between bands has a local peak of 6.3 at 4.7 eV. For light polarised across c, the ε₂ of the transitions between bands is already over 1 at 0.3 eV, the lowest energy that is looked at, so no onset is given. A clear window, in which it stays under 1 just above the plasmon, is looked for only where the plasmon lies under 5 eV.", "At 633 nm, depending on the polarisation, it reflects 70% across c and 80% along c, a contrast of 10 points.", "The absorption of a small sphere of it in water has no strong, clear peak between 0.5 and 5 eV, but rises to 79 μm² per μm³ by 5 eV. The sphere's plasmon needs ε₁ near −3.5 and a small ε₂.", "From 4.27 eV to 4.67 eV, ε₁ is negative for one polarisation and positive for another. But to count as hyperbolic it has to be larger in size than ε₂ in both, and no such range is 0.05 eV wide. Within that stretch it comes nearest at 4.52 eV, where ε is 1.1 + 5.7i across c and −2.3 + 5.4i along c."]}, "run_times": {"this_property": ["r²SCAN single point with independent-particle optics (9 atoms, 432 k-points, 126 bands, k·p interpolation between the k-points): 79 s on 4 vCPUs (AMD EPYC)."]}}